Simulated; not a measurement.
{"formula": "Na3Sr2EuBiP2", "space_group": "Amm2", "property": "effective masses", "method": {"name": "r²SCAN+rVV10 without spin–orbit coupling or phonons, as the bare bands' conductivity masses, averaged over each edge's carriers at 300 K", "program": "The DFT code and BoltzTraP2 26.3.1", "known_error": "We have no test on magnets or on bands as narrow as its holes', whose masses depend strongly on the functional, and whose real carriers often hop as small polarons."}, "notes": ["A carrier's mass is the harmonic mean over directions.", "The distance to the next band is the least at one k-point, among the states within 0.1 eV of the edge.", "A density-of-states mass is that of one band with both spins which would hold as many carriers.", "The moments are held in their order, which a real crystal may have lost at 300 K. Another order, even of nearly the same energy, can halve or double a heavy mass.", "Values are capped at 50 mₑ. A heavier mass is only rough, and the interpolation's noise can make it far too light.", "r²SCAN+rVV10 puts europium's filled 4f states too high, so the holes here may be theirs where a real crystal's aren't.", "The remaining notes are on the crystal's structure and ground state.", "r²SCAN can make the volume of a compound of divalent Eu 5% too small.", "r²SCAN puts europium's filled 4f states too high, so the real gap may be much wider than r²SCAN's.", "With spin–orbit coupling a gap in r²SCAN+rVV10 is usually too narrow, so it needn't be nearer the real one than the gap without.", "r²SCAN+rVV10 can choose the wrong magnetic order, or give one to a crystal that really has none."], "caution": "Some of these results are doubtful; see the notes after them.", "values": {"electron_mass_mₑ": 0.23, "electron_masses_by_direction_mₑ": {"along a": 0.1, "along c": 0.52, "along b": 0.7}, "electron_density_of_states_mass_mₑ": 0.19, "effective_density_of_conduction_states_at_300_K_per_cm3": 2e+18, "conduction_bottom_at": "Γ", "distance_to_the_next_conduction_band_of_its_spin_eV": 0.43, "distance_to_the_conduction_bottom_of_the_other_spin_eV": 0.27, "hole_mass_mₑ": 8.1, "hole_masses_by_direction_mₑ": {"along a": 2.9, "along b": "over 50", "along c": "over 50"}, "hole_density_of_states_mass_mₑ": 5.4, "effective_density_of_valence_states_at_300_K_per_cm3": 3.1e+20, "valence_top_at": "Γ", "distance_to_the_next_valence_band_of_its_spin_eV": 0.0, "distance_to_the_valence_top_of_the_other_spin_eV": 0.76}, "structure": {"cell": {"a": 4.609, "b": 13.453, "c": 7.825}, "sites": [["Na", "2a", 0, 0, 0], ["Na", "4d", 0, 0.1288, 0.3869], ["Sr", "4e", 0.5, 0.2172, 0.0388], ["Eu", "2b", 0.5, 0, 0.6894], ["Bi", "2b", 0.5, 0, 0.2611], ["P", "4d", 0, 0.1645, 0.7561]], "relaxed_in": "r²SCAN+rVV10", "starting_structure": "a calculated one from the Open Quantum Materials Database"}, "ground_state": {"method": "r²SCAN+rVV10", "program": "dft", "energy_above_hull_meV_per_atom": 58, "magnetic_order": "ferromagnetic", "kind_of_order_is_decided_in_this_method": false}, "notes_on_the_results": {"notes": ["Spin–orbit coupling, which is left out, takes much of r²SCAN+rVV10's gap, so the real masses may be far from these, and even several times lighter.", "Holes, whose edge lies at Γ: 2.89 mₑ along a, 57 along b and 150 along c, with a harmonic mean of 8.10. Their density-of-states mass, that of one band with both spins which would hold as many carriers as all their valleys do, is 5.36 mₑ. At the edge's own wavevector, the next band of its spin lies 0.04 eV lower. Among the states within 0.1 eV of the edge, that vertical distance falls to zero. The other spin's edge lies about 0.76 eV lower.", "The gap of these bands, 0.14 eV, is well under HSE06's, 1.03, so a light band's mass is probably too light.", "The remaining notes are on the crystal's structure and ground state.", "The magnetic order is undecided, since the lowest states are too close to rank with confidence.", "The gap depends on the order: in r²SCAN+rVV10 and on the same k-points, another state, with opposed spins and no net moment, has a gap that is 0.11 eV wider."]}, "run_times": {"this_property": ["r²SCAN+rVV10 single point with band energies, 6 runs (9 atoms, 256 k-points, spin-polarised): from 38 s (bands at 115 k-points) to 63 s (bands at 320 k-points) on 16 vCPUs (Intel Xeon), summing to 4.8 min.", "BoltzTraP2, band interpolation and Boltzmann transport (9 atoms, 10 bands, 463 irreducible k-points): 16 s on 4 vCPUs (AMD EPYC).", "Together these used 78 vCPU-minutes."]}}